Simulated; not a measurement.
{"formula": "Sr2Mn2O5", "space_group": "Pbam", "property": "infrared spectrum", "method": {"name": "r²SCAN+U (U = 1.7 eV on Mn), from the harmonic vibrations at Γ and the Born charges, with those charges from Berry phases, and with the electronic permittivity in HSE06", "program": "dft", "known_error": "In our tests of r²SCAN on 200 measured infrared and Raman lines of 41 crystals, half of the frequencies were within 1.6% and nine in ten within 7%, soft ones worst, but no intensity was compared with a measurement; none of those tests was on a magnet."}, "notes": ["By symmetry, the optical modes are 8Ag + 8B1g + 4B2g + 4B3g, seen in Raman spectra alone; 4B1u + 9B2u + 9B3u, seen in infrared spectra alone; and 5Au, seen in neither.", "The lines are at their harmonic, transverse frequencies. Stability away from Γ wasn't calculated. Intensities are areas, averaged over directions and for a mole of the formula as it's written. A relative one has the largest as 100, and is null where symmetry forbids the line. Brackets give the direction of the field that is absorbed. Only the main shares of the kinetic energy are given. A line with no motion named may still stretch bonds.", "The remaining notes are on the crystal's structure and ground state.", "In our tests on oxides, the gap in r²SCAN with a U missed measured ones by 0.5 eV on average, and was about as often too wide as too narrow.", "r²SCAN+U can choose the wrong magnetic order, or give one to a crystal that really has none."], "caution": "Some of these results are doubtful; see the notes after them.", "values": {"infrared_active_lines": 22, "strongest_line_cm-1": 563, "its_intensity_km_per_mol": 2200, "total_intensity_km_per_mol": 8521, "highest_polar_longitudinal_frequency_cm-1": 768, "lines": [{"frequency_cm-1": 86, "symmetry": "Ag", "relative_intensity": null, "raman_active": true, "kinetic_energy": "Sr 77%, Mn 16%"}, {"frequency_cm-1": 103, "symmetry": "B2g", "relative_intensity": null, "raman_active": true, "kinetic_energy": "Sr 71%, Mn 17%"}, {"frequency_cm-1": 109, "symmetry": "Au", "relative_intensity": null, "raman_active": false, "kinetic_energy": "Sr 77%"}, {"frequency_cm-1": 113, "symmetry": "B2u (∥ b)", "relative_intensity": 0, "raman_active": false, "kinetic_energy": "Sr 80%"}, {"frequency_cm-1": 124, "symmetry": "B1g", "relative_intensity": null, "raman_active": true, "kinetic_energy": "Sr 87%"}, {"frequency_cm-1": 127, "symmetry": "B3g", "relative_intensity": null, "raman_active": true, "kinetic_energy": "Sr 98%"}, {"frequency_cm-1": 136, "symmetry": "Ag", "relative_intensity": null, "raman_active": true, "kinetic_energy": "Sr 84%"}, {"frequency_cm-1": 138, "symmetry": "B3u (∥ a)", "relative_intensity": 4, "raman_active": false, "kinetic_energy": "Sr 64%, O 25%"}, {"frequency_cm-1": 151, "symmetry": "B3u (∥ a)", "relative_intensity": 9, "raman_active": false, "kinetic_energy": "Sr 70%, O 20%"}, {"frequency_cm-1": 155, "symmetry": "B1g", "relative_intensity": null, "raman_active": true, "kinetic_energy": "Sr 91%"}, {"frequency_cm-1": 171, "symmetry": "B2u (∥ b)", "relative_intensity": 10, "raman_active": false, "kinetic_energy": "Sr 39%, O 38%, Mn 22%"}, {"frequency_cm-1": 186, "symmetry": "B1g", "relative_intensity": null, "raman_active": true, "kinetic_energy": "Mn 63%, O 25%"}, {"frequency_cm-1": 187, "symmetry": "Au", "relative_intensity": null, "raman_active": false, "kinetic_energy": "Mn 55%, O 23%, Sr 22%"}, {"frequency_cm-1": 187, "symmetry": "Ag", "relative_intensity": null, "raman_active": true, "kinetic_energy": "Mn 45%, O 39%, Sr 16%"}, {"frequency_cm-1": 190, "symmetry": "B1u (∥ c)", "relative_intensity": 8, "raman_active": false, "kinetic_energy": "Sr 52%, Mn 32%, O 16%"}, {"frequency_cm-1": 190, "symmetry": "B2g", "relative_intensity": null, "raman_active": true, "kinetic_energy": "Mn 49%, Sr 29%, O 22%"}, {"frequency_cm-1": 193, "symmetry": "B2u (∥ b)", "relative_intensity": 3, "raman_active": false, "kinetic_energy": "O 58%, Mn 26%, Sr 16%"}, {"frequency_cm-1": 204, "symmetry": "B3u (∥ a)", "relative_intensity": 2, "raman_active": false, "kinetic_energy": "O 73%, Mn 17%"}, {"frequency_cm-1": 212, "symmetry": "B3g", "relative_intensity": null, "raman_active": true, "kinetic_energy": "Mn 77%, O 22%"}, {"frequency_cm-1": 222, "symmetry": "B2u (∥ b)", "relative_intensity": 0, "raman_active": false, "kinetic_energy": "O 76%"}, {"frequency_cm-1": 225, "symmetry": "Ag", "relative_intensity": null, "raman_active": true, "kinetic_energy": "O 90%"}, {"frequency_cm-1": 236, "symmetry": "B3u (∥ a)", "relative_intensity": 0, "raman_active": false, "kinetic_energy": "Mn 59%, O 41%"}, {"frequency_cm-1": 242, "symmetry": "B3u (∥ a)", "relative_intensity": 0, "raman_active": false, "kinetic_energy": "O 89%"}, {"frequency_cm-1": 245, "symmetry": "B1g", "relative_intensity": null, "raman_active": true, "kinetic_energy": "O 62%, Mn 37%"}, {"frequency_cm-1": 263, "symmetry": "Ag", "relative_intensity": null, "raman_active": true, "kinetic_energy": "O 50%, Mn 41%"}, {"frequency_cm-1": 316, "symmetry": "B1g", "relative_intensity": null, "raman_active": true, "kinetic_energy": "O 79%, Mn 18%"}, {"frequency_cm-1": 320, "symmetry": "B2u (∥ b)", "relative_intensity": 34, "raman_active": false, "kinetic_energy": "O 57%, Mn 42%"}, {"frequency_cm-1": 324, "symmetry": "Ag", "relative_intensity": null, "raman_active": true, "kinetic_energy": "O 65%, Mn 33%"}, {"frequency_cm-1": 330, "symmetry": "B3u (∥ a)", "relative_intensity": 39, "raman_active": false, "kinetic_energy": "O 67%, Mn 33%"}, {"frequency_cm-1": 341, "symmetry": "Au", "relative_intensity": null, "raman_active": false, "kinetic_energy": "O 98%"}, {"frequency_cm-1": 344, "symmetry": "B3g", "relative_intensity": null, "raman_active": true, "kinetic_energy": "O 89%"}, {"frequency_cm-1": 344, "symmetry": "B1u (∥ c)", "relative_intensity": 3, "raman_active": false, "kinetic_energy": "O 99%"}, {"frequency_cm-1": 350, "symmetry": "Au", "relative_intensity": null, "raman_active": false, "kinetic_energy": "O 79%, Mn 20%"}, {"frequency_cm-1": 362, "symmetry": "B2g", "relative_intensity": null, "raman_active": true, "kinetic_energy": "O 79%, Mn 21%"}, {"frequency_cm-1": 363, "symmetry": "B1u (∥ c)", "relative_intensity": 56, "raman_active": false, "kinetic_energy": "O 74%, Mn 26%"}, {"frequency_cm-1": 366, "symmetry": "B2u (∥ b)", "relative_intensity": 10, "raman_active": false, "kinetic_energy": "O 54%, Mn 44%"}, {"frequency_cm-1": 384, "symmetry": "B1g", "relative_intensity": null, "raman_active": true, "kinetic_energy": "O 64%, Mn 33%"}, {"frequency_cm-1": 392, "symmetry": "B2u (∥ b)", "relative_intensity": 3, "raman_active": false, "kinetic_energy": "O 99%"}, {"frequency_cm-1": 396, "symmetry": "Ag", "relative_intensity": null, "raman_active": true, "kinetic_energy": "O 59%, Mn 37%"}, {"frequency_cm-1": 421, "symmetry": "B3u (∥ a)", "relative_intensity": 1, "raman_active": false, "kinetic_energy": "O 81%, Mn 17%"}, {"frequency_cm-1": 436, "symmetry": "B1g", "relative_intensity": null, "raman_active": true, "kinetic_energy": "O 75%, Mn 23%"}, {"frequency_cm-1": 541, "symmetry": "B3g", "relative_intensity": null, "raman_active": true, "kinetic_energy": "O 87%", "motion": "stretches Mn–O"}, {"frequency_cm-1": 552, "symmetry": "B2g", "relative_intensity": null, "raman_active": true, "kinetic_energy": "O 88%", "motion": "stretches Mn–O"}, {"frequency_cm-1": 554, "symmetry": "Au", "relative_intensity": null, "raman_active": false, "kinetic_energy": "O 89%", "motion": "stretches Mn–O"}, {"frequency_cm-1": 556, "symmetry": "B3u (∥ a)", "relative_intensity": 17, "raman_active": false, "kinetic_energy": "O 93%", "motion": "stretches Mn–O"}, {"frequency_cm-1": 556, "symmetry": "B2u (∥ b)", "relative_intensity": 49, "raman_active": false, "kinetic_energy": "O 91%", "motion": "stretches Mn–O"}, {"frequency_cm-1": 563, "symmetry": "B1u (∥ c)", "relative_intensity": 100, "raman_active": false, "kinetic_energy": "O 90%", "motion": "stretches Mn–O"}, {"frequency_cm-1": 563, "symmetry": "Ag", "relative_intensity": null, "raman_active": true, "kinetic_energy": "O 85%, Mn 15%", "motion": "stretches Mn–O"}, {"frequency_cm-1": 628, "symmetry": "B2u (∥ b)", "relative_intensity": 0, "raman_active": false, "kinetic_energy": "O 98%", "motion": "stretches Mn–O"}, {"frequency_cm-1": 645, "symmetry": "B1g", "relative_intensity": null, "raman_active": true, "kinetic_energy": "O 90%", "motion": "stretches Mn–O"}, {"frequency_cm-1": 646, "symmetry": "B3u (∥ a)", "relative_intensity": 37, "raman_active": false, "kinetic_energy": "O 88%", "motion": "stretches Mn–O"}]}, "structure": {"cell": {"a": 5.519, "b": 10.772, "c": 3.815}, "sites": [["Sr", "4g", 0.2106, 0.1358, 0], ["Mn", "4h", 0.237, 0.3792, 0.5], ["O", "2b", 0, 0, 0.5], ["O", "4g", 0.2112, 0.3961, 0], ["O", "4h", 0.0318, 0.7275, 0.5]], "relaxed_in": "r²SCAN+U (U = 1.7 eV on Mn)", "starting_structure": "a measured one from the Crystallography Open Database"}, "ground_state": {"method": "r²SCAN+U", "program": "dft", "energy_above_hull_meV_per_atom": 0, "magnetic_order": "antiferromagnetic"}, "notes_on_the_results": {"notes": ["The field's k-mesh was a little too coarse. So HSE06's response is corrected by half of the change that PBEsol+U shows from that mesh to a converged one, since HSE06's electronic permittivity changed by about that share in our tests. Uncorrected, the mean electronic permittivity is 4.81. In our tests HSE06's electronic permittivity was 5% below the measured one in MnO, and 7 to 25% below PBEsol+U's in four oxides.", "The Born charges, as means over directions and each element's atoms, are 2.51 for Sr, 3.51 for Mn and −2.41 for O."]}, "run_times": {"this_property": ["r²SCAN+U finite-difference Γ-point phonons with their ground state (36 atoms, 36 k-points, spin-polarised): 23 min on 16 vCPUs (AMD EPYC).", "r²SCAN+U single point with Berry-phase polarisation, 19 runs (36 atoms, 72 k-points, spin-polarised): 1.9 to 6.4 min each on 16 vCPUs (AMD EPYC), summing to 93 min.", "HSE06 single point (36 atoms, 12 k-points, spin-polarised): 3.5 min on 16 vCPUs (AMD EPYC).", "HSE06 DFPT permittivity and Born charges with their ground state (36 atoms, 12 k-points, spin-polarised): 33 min on 32 vCPUs (AMD EPYC).", "PBEsol+U single point, 2 runs (36 atoms, 24 k-points, spin-polarised): 14 to 18 s each on 4 vCPUs (AMD EPYC).", "PBEsol+U single point (36 atoms, 96 k-points, spin-polarised): 18 s on 16 vCPUs (AMD EPYC).", "PBEsol+U search for the lowest filling of the orbitals (36 atoms, 8 k-points, spin-polarised, light settings): 10 s on 4 vCPUs (AMD EPYC).", "PBEsol+U single point with band energies, 2 runs (36 atoms, 96 k-points, spin-polarised): 26 s (bands at 15 k-points) and 39 s (bands at 59 k-points) on 16 vCPUs (AMD EPYC).", "PBEsol+U DFPT permittivity and Born charges with their ground state, 2 runs (36 atoms, spin-polarised): 2.5 min (12 k-points) and 8.9 min (36 k-points, 144-point k-mesh for the field's response in a reduced basis) on 16 vCPUs (AMD EPYC).", "Together these used 53 vCPU-hours."]}}